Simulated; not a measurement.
{"formula": "BaYB12", "space_group": "Fm-3m", "property": "plasma frequency and Fermi velocity", "method": {"name": "r²SCAN", "program": "The DFT code and BoltzTraP2 26.3.1", "known_error": "In our tests on 28 metals, its plasma frequencies missed the measured ones by 13% in the median and were mostly too high, most of all in the magnets Fe and FeSn, at 1.7 and 2.6 times the measured."}, "notes": ["BoltzTraP2 interpolated the bands from 145 irreducible k-points. The sums over the Fermi surface are at 300 K, without spin–orbit coupling. The plasma frequency is Drude's, unscreened. All electrons are taken to have one mean free path λ, which isn't calculated. Correlations that make electrons heavier are left out."], "structure": {"cell": {"a": 8.347}, "sites": [["Ba", "4a", 0, 0, 0], ["Y", "4b", 0.5, 0.5, 0.5], ["B", "48g", 0.1008, 0.25, 0.25]], "relaxed_in": "r²SCAN", "starting_structure": "a calculated one from the Alexandria database"}, "values": {"plasma_frequency_eV": 4.04, "rms_fermi_velocity_1e5_m_per_s": 9.42, "resistivity_times_mean_free_path_1e-16_ohm_m2": 28.7}, "ground_state": {"method": "r²SCAN", "program": "dft", "energy_above_hull_meV_per_atom": 9, "magnetic_order": "none"}, "notes_on_the_results": {"notes": ["On their own k-mesh, these sums have 0.073 states per eV and atom at the Fermi level.", "The remaining notes are on the crystal's structure and ground state.", "The crystal lies 9 meV per atom above another structure of this formula, one built by analogy with a form of BaLaB₁₂, in space group P4/mmm."]}, "run_times": {"this_property": ["r²SCAN single point with band energies, 2 runs (14 atoms, 7×7×7 k-mesh): 7 s (bands at 29 k-points) and 8 s (bands at 56 k-points) on 4 vCPUs (Intel Xeon).", "r²SCAN single point with band energies, 3 runs (14 atoms, 7×7×7 k-mesh): from 7 s (bands at 320 k-points) to 9 s (bands at 145 k-points) on 16 vCPUs (AMD EPYC), summing to 23 s.", "BoltzTraP2, band interpolation and Boltzmann transport, 3 runs (14 atoms, 2 bands): from 6 s (56 irreducible k-points) to 7 s (29 irreducible k-points) on 4 vCPUs (AMD EPYC), summing to 19 s.", "Together these used 8.4 vCPU-minutes."]}}